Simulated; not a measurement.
{"formula": "CrTe2", "space_group": "Cmce", "property": "plasma frequency and Fermi velocity", "method": {"name": "r²SCAN+rVV10", "program": "The DFT code and BoltzTraP2 26.3.1", "known_error": "In our tests on 28 metals, its plasma frequencies missed the measured ones by 13% in the median and were mostly too high, most of all in the magnets Fe and FeSn, at 1.7 and 2.6 times the measured."}, "notes": ["BoltzTraP2 interpolated the bands from 628 irreducible k-points. The sums over the Fermi surface are at 300 K, without spin–orbit coupling. The plasma frequency is Drude's, unscreened. All electrons are taken to have one mean free path λ, which isn't calculated. Correlations that make electrons heavier are left out.", "These are the figures of the magnetic order that is given, and can change much with that order.", "The remaining notes are on the crystal's structure and ground state.", "r²SCAN+rVV10 can give a metal moments that are too large, or that the real one lacks, and can choose the wrong order.", "r²SCAN's large moments on Cr made several metals' volumes over 5% too large in our tests."], "caution": "The crystal's structure or ground state is in some doubt; see the notes after the results.", "values": {"plasma_frequency_eV": 3.8, "rms_fermi_velocity_1e5_m_per_s": 5.79, "resistivity_times_mean_free_path_1e-16_ohm_m2": 20.4, "lowest_plasma_frequency_eV": 2.68, "highest_plasma_frequency_eV": 4.48, "resistivity_times_mean_free_path_along_best_axis_1e-16_ohm_m2": 14.7, "resistivity_times_mean_free_path_along_worst_axis_1e-16_ohm_m2": 46.4, "spin_polarisation_of_current_percent": 14}, "structure": {"cell": {"a": 3.831, "b": 6.601, "c": 12.615}, "sites": [["Cr", "4a", 0, 0, 0], ["Te", "8f", 0, 0.1663, 0.3769]], "relaxed_in": "r²SCAN+rVV10", "starting_structure": "a calculated one from the Alexandria database"}, "ground_state": {"method": "r²SCAN+rVV10", "program": "dft", "energy_above_hull_meV_per_atom": 33, "magnetic_order": "ferromagnetic", "kind_of_order_is_decided_in_this_method": false}, "notes_on_the_results": {"notes": ["The plasma frequency is 4.48 eV along a, 4.02 along b and 2.68 along c, with a root mean square of 3.80.", "The resistivity times λ is 14.7 × 10⁻¹⁶ Ω m² along a, 17.4 along b and 46.4 along c, with a harmonic mean of 20.4.", "The mean plasma frequency is 2.87 eV for the majority spin and 2.49 eV for the minority spin, which add in squares. In these sums the two spins have 0.28 and 0.15 states per eV and atom, with root-mean-square velocities of 5.44 and 6.39 × 10⁵ m/s. With one relaxation time, the current's spin polarisation is 14%, in favour of the majority spin.", "The remaining notes are on the crystal's structure and ground state.", "Another structure of this formula, one from the Materials Project in space group P-3m1, lies 15 meV per atom below the crystal.", "The magnetic order is undecided, since the lowest states are too close to rank with confidence."]}, "run_times": {"this_property": ["r²SCAN+rVV10 single point with band energies, 5 runs (6 atoms, 540 k-points, spin-polarised): from 18 s (bands at 111 k-points) to 30 s (bands at 628 k-points) on 16 vCPUs (AMD EPYC), summing to 2.0 min.", "BoltzTraP2, band interpolation and Boltzmann transport, 3 runs (6 atoms, 12 bands): from 10 s (111 irreducible k-points) to 12 s (628 irreducible k-points) on 4 vCPUs (AMD EPYC), summing to 32 s.", "Together these used 35 vCPU-minutes."]}}